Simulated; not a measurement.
{"formula": "CrO3", "space_group": "P2_1/c", "property": "spin–orbit splittings at the band edges", "method": {"name": "r²SCAN with spin–orbit coupling", "program": "dft", "known_error": "In our tests on 11 semiconductors with no atom heavier than tellurium, r²SCAN's split-off energies were typically 5% under the measured ones (in Carrier and Wei, arXiv:cond-mat/0403409), while its gaps are usually too narrow, and its spin splittings have had only one test against measurement (Sakano et al., arXiv:1205.3005)."}, "notes": ["The bands, and so the gap, were made self-consistent with spin–orbit coupling, with no atom moved.", "The crystal has an inversion, which with time reversal keeps every level twofold, so no band's spins are split.", "Coordinates of k are in the reciprocal axes of the conventional cell.", "The remaining notes are on the crystal's structure and ground state.", "The gap in r²SCAN+rVV10 is typically 20 to 30% too narrow, by our tests."], "values": {"r²SCAN_gap_without_the_coupling_eV": 1.99, "r²SCAN_gap_with_the_coupling_eV": 1.99, "valence_top_at": "near k = (0.25, 0.38, 0.13)", "conduction_bottom_at": "zone-boundary point k = (0.5, 0, 0)", "valence_spin_splitting_meV": 0, "valence_spin_splitting_coefficient_α_eV_Å": 0, "conduction_spin_splitting_meV": 0, "conduction_spin_splitting_coefficient_α_eV_Å": 0}, "measured": ["Measured on CrO3 (Ama2): band gap 2.0 eV.", "Measured on CrO3 (Ama2): optical gap 2.0 eV (crystalline)."], "structure": {"cell": {"a": 6.289, "b": 4.623, "c": 8.257, "beta": 107.9}, "sites": [["Cr", "4e", 0.1735, 0.0146, 0.2927], ["O", "4e", -0.0034, 0.2426, 0.6502], ["O", "4e", 0.3138, 0.1805, 0.4549], ["O", "4e", 0.3307, 0.6365, 0.7046]], "relaxed_in": "r²SCAN+rVV10", "starting_structure": "a calculated one from the Alexandria database"}, "ground_state": {"method": "r²SCAN+rVV10", "program": "dft", "energy_above_hull_meV_per_atom": 78, "magnetic_order": "none"}, "notes_on_the_results": {"notes": ["Without the coupling, neither edge is a threefold level that lies clear of the other bands, so no split-off energy is given.", "The remaining notes are on the crystal's structure and ground state.", "Another structure of this formula, one from the Materials Project in space group Ama2, lies 36 meV per atom below the crystal."]}, "run_times": {"this_property": ["r²SCAN single point (16 atoms, 50 k-points): 8 s on 4 vCPUs (AMD EPYC).", "r²SCAN single point (16 atoms, 160 k-points): 9 s on 16 vCPUs (AMD EPYC).", "r²SCAN single point with band energies, 2 runs (16 atoms, 50 k-points): 6 s (bands at 50 k-points) and 9 s (bands at 110 k-points) on 16 vCPUs (AMD EPYC).", "r²SCAN+SOC single point with band energies (16 atoms, 50 k-points, with a search for the band edges over many further k-points): 14 s on 16 vCPUs (AMD EPYC).", "Together these used 11 vCPU-minutes."]}}